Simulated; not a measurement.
{"formula": "Al2SbAs", "space_group": "P-4m2", "property": "a dopant's or impurity's charge states, levels and formation energy", "of": {"defect": "Y on Al's site"}, "series": ["Guests on Al's site in Al2SbAs (P-4m2)", "Y on Al's site in different crystals"], "results": {"r²SCAN+rVV10": {"method": {"name": "r²SCAN+rVV10 supercell at one k-point, searched from several starting structures in PBEsol, corrected for its size, and set against HSE06's band edges, with the energies of the states that are stable or nearly so from a larger supercell of 96 atoms at four k-points", "program": "VASP 6.6.1 for the supercells and the alignment of the band edges, and our DFT code for the host's permittivities, gap in HSE06 and competing phases, with our own scripts for the search, the relaxations and the size correction", "known_error": "As it's run here, against 16 measured levels of s and p elements on a site (12 in Si or Ge), this method was 0.09 eV off on average, or 7% of the gap (34% at worst), where guessing mid-gap is 31% off. That passed our mark. It gave no value for 2 more. The tests of the method as it's run here weren't blind: the calculation, and our rules for which values count, were refined after results on those cases had been seen, though nothing was fitted to them. Formation energies were checked only for 8 interstitial 3d metals in Si, and were 0.43 eV (16%) from measured ones on average, and mostly too low.", "formation_energies": "They are VASP's, all lowered by 0.01 eV, which is our DFT code's difference from it on single points at a charge of 0, each with its own elements. That is because VASP's PAW files here are lighter."}, "values": {"host_band_gap_in_HSE06_eV": 1.33, "stable_charges": [0], "transition_levels": [], "formation_energy_with_fermi_level_at_valence_band_top_eV": {"+1": 2.41, "0": 2.02, "-1": 3.83}, "formation_energy_with_fermi_level_in_mid_gap_eV": 2.02, "growth_for_these_energies": {"favours_the_defect": "most", "chemical_potentials_from_elements_at_0_K_eV": {"Y": -2.46, "Al": 0.0}, "in_equilibrium_with": ["the phases into which the crystal would decompose, in its place", "solid AlAs from the Materials Project", "solid YAs from the Materials Project"]}}, "bader_charges": {"method": "Bader's partition of r²SCAN+rVV10's density in our DFT code, on VASP's structures and spins, in units of e. They are usually much smaller than formal charges.", "by_the_cell's_charge": {"0": {"guest": 1.75, "atom_that_it_replaces": 1.99, "nearest_neighbours": [{"element": "Sb", "count": 2, "mean_charge": -1.83, "in_the_perfect_crystal": -1.91}, {"element": "As", "count": 2, "mean_charge": -2.05, "in_the_perfect_crystal": -2.06}]}}}, "second_code": {"method": "Our DFT code repeated the stable states in r²SCAN+rVV10 as single points on VASP's structures and spins, with its own PAW files and its own energies of the elements. It then searched each for a lower electronic state, with the spin free and the atoms held. The structures, the band edges, any change in a larger supercell and any hydrogen-like estimate are taken from the first calculation, so those aren't checked.", "formation_energy_from_the_elements_in_mid_gap": {"VASP_eV": -0.43, "dft_eV": -0.44, "difference_as_percent": -1.4}, "search_by_charge": {"0": "It found no state more than 0.05 eV lower."}}}, "HSE06": {"method": {"name": "HSE06 supercell at one k-point, with the atoms relaxed from where r²SCAN+rVV10 left them after a search in PBEsol, and corrected for its size, with r²SCAN+rVV10's changes of energy in a larger supercell of 96 atoms at four k-points", "program": "Our DFT code, after the semilocal runs in VASP 6.6.1, with our own scripts for the search, the relaxations and the size correction", "known_error": "As it's run here, against 18 measured levels of s and p elements on a site (13 in Si or Ge), this method was 0.08 eV off on average, or 9% of the gap (36% at worst), and mostly too high, where guessing mid-gap is 32% off. That passed our mark. The tests of the method as it's run here weren't blind: the calculation, and our rules for which values count, were refined after results on those cases had been seen, though nothing was fitted to them."}, "values": {"host_band_gap_eV": 1.34, "stable_charges": [0], "transition_levels": []}}, "DD-RSH-CAM": {"method": {"name": "DD-RSH-CAM supercell at one k-point, with the atoms relaxed from where r²SCAN+rVV10 left them after a search in PBEsol, and corrected for its size, with r²SCAN+rVV10's changes of energy in a larger supercell of 96 atoms at four k-points", "program": "Our DFT code, after the semilocal runs in VASP 6.6.1, with our own scripts for the search, the relaxations and the size correction", "known_error": "As it's run here, against 16 measured levels of s and p elements on a site (13 in Si or Ge), this method was 0.10 eV off on average, or 10% of the gap (42% at worst), and mostly too high, where guessing mid-gap is 31% off. That passed our mark. It gave no value for 2 more. The tests of the method as it's run here weren't blind: the calculation, and our rules for which values count, were refined after results on those cases had been seen, though nothing was fitted to them."}, "values": {"host_band_gap_eV": 1.42, "stable_charges": [0], "transition_levels": []}}}, "agreement": "The functionals r²SCAN+rVV10, HSE06 and DD-RSH-CAM agree that this defect stays neutral, with no donor or acceptor level. These results aren't independent: the hybrids start from r²SCAN+rVV10's structures and spins, or from each other's, and try no other charge, and r²SCAN+rVV10 takes HSE06's band edges.", "formation_energy_from_the_elements_in_mid_gap": {"about": "The guest comes from its element at 0 K, and any atom that it replaces returns to its own, so no compound limits their chemical potentials. The Fermi level is in the middle of HSE06's gap, and each method has its own lowest charge there. The elements have r²SCAN's structures and magnetic orders in each method, but for weak moments and moves worth under 0.05 eV, and any change that r²SCAN found in a larger supercell is added in each. Unless it's noted otherwise, the r²SCAN and rev-vdW-DF2 values are VASP's, shifted by our DFT code's difference from it on single points in r²SCAN. The HSE06 value comes from the same code and supercells as its levels, with no dispersion forces. The rev-vdW-DF2 value comes from single points in VASP on r²SCAN's structures and spins, at each charge within 0.5 eV of the lowest in r²SCAN. HSE06's and rev-vdW-DF2's formation energies haven't been checked against measurements. HSE06's value rests on elemental Y, and a hybrid is poorly suited to a metal with partly filled d bands.", "r²SCAN+rVV10": {"program": "VASP, shifted towards our DFT code", "charge": 0, "energy_eV": -0.44}, "HSE06": {"program": "our DFT code", "charge": 0, "energy_eV": -0.34, "by_charge_with_fermi_level_at_valence_band_top_eV": {"0": -0.34}}, "rev-vdW-DF2": {"program": "VASP, shifted towards our DFT code", "charge": 0, "energy_eV": -0.09}, "agreement": {"on_the_sign": "too near zero to tell", "spread_eV": 0.35, "spread_as_percent_of_the_mean_size": 121}}, "explaining_quantities": {"about": "These are for the first supercell, and the charges that came out stable, except those whose energy is only an estimate. Each functional relaxes from the last one's structure, and stops once it's predicted to gain under 8 meV more (16 in r²SCAN, after its first step), so distances may be a few hundredths of an Å off its own minimum, or still the last one's. One k-point can split bonds that should be equal, by as much as 6% for a soft centre in a narrow gap, and so a splitting of that size doesn't show a real distortion. A guest's move off its site may be false too. Orbitals are Kohn–Sham ones at the supercell's one k-point, which misses the band edges, and count from that functional's own valence-band top with no correction for the cell's charge, so they aren't transition levels. The nearest atoms needn't all be bonded.", "host_band_edges_on_r²SCAN+rVV10's_structure_with_the_mean_potentials_aligned": {"r²SCAN+rVV10": {"valence_band_top_eV": 0.0, "conduction_band_bottom_eV": 1.02}, "HSE06": {"valence_band_top_eV": -0.25, "conduction_band_bottom_eV": 1.08}}, "host_static_permittivity_in_r²SCAN_principal_values": [11.1, 11.1, 11.2], "r²SCAN+rVV10": {"moments_and_shares": "within VASP's atomic spheres", "nearest_atoms_of_the_replaced_atom_Å": {"As": [2.49, 2.5], "Sb": [2.63, 2.63]}, "by_charge": {"0": {"no_atom_moved_in_this_functional": true, "nearest_atoms_Å": {"As": [2.73, 2.74], "Sb": [2.9, 2.9]}, "guest_off_its_site_Å": 0.28, "largest_move_of_a_host_atom_Å": 0.39, "the_cell's_moment_μB": 0, "highest_filled_orbital": {"eV": -0.27, "percent_on_the_guest": 14}, "lowest_empty_orbital": {"eV": 1.43, "percent_on_the_guest": 22}}}}, "HSE06": {"moments_and_shares": "Hirshfeld's and Voronoi's, in our DFT code", "nearest_atoms_of_the_replaced_atom_Å": {"As": [2.5, 2.5], "Sb": [2.62, 2.62]}, "by_charge": {"0": {"nearest_atoms_Å": {"As": [2.75, 2.75], "Sb": [2.93, 2.93]}, "guest_off_its_site_Å": 0.28, "largest_move_of_a_host_atom_Å": 0.4, "the_cell's_moment_μB": 0, "highest_filled_orbital": {"eV": -0.3, "percent_on_the_guest": 7}, "lowest_empty_orbital": {"eV": 1.79, "percent_on_the_guest": 8}}}}, "DD-RSH-CAM": {"moments_and_shares": "Hirshfeld's and Voronoi's, in our DFT code", "nearest_atoms_of_the_replaced_atom_Å": {"As": [2.5, 2.5], "Sb": [2.62, 2.62]}, "by_charge": {"0": {"nearest_atoms_Å": {"As": [2.75, 2.75], "Sb": [2.93, 2.93]}, "guest_off_its_site_Å": 0.28, "largest_move_of_a_host_atom_Å": 0.41, "the_cell's_moment_μB": 0, "highest_filled_orbital": {"eV": -0.29, "percent_on_the_guest": 7}, "lowest_empty_orbital": {"eV": 1.85, "percent_on_the_guest": 8}}}}}, "structure": {"host": {"relaxed_in": "r²SCAN+rVV10", "relaxed_by": "our DFT code", "cell": {"a": 4.179, "c": 5.918}, "sites": [["Al", "2g", 0, 0.5, 0.2691], ["Sb", "1a", 0, 0, 0], ["As", "1c", 0.5, 0.5, 0.5]], "starting_structure": "an ordered model of a disordered alloy, made by putting other elements into a structure from the Materials Project or the Crystallography Open Database and relaxing it with the learned potential PET-OMat"}, "defect_in_r²SCAN+rVV10": {"supercell_vectors_Å": [[-4.179, -8.358, -5.918], [4.179, -8.358, 5.918], [-8.358, 4.179, 5.918]], "the_16_nearest_atoms_from_the_guest_by_charge_Å": {"0": [["As", -2.44, -0.04, 1.23], ["As", 2.42, -0.01, 1.27], ["Sb", -0.01, 2.1, -2.0], ["Sb", -0.02, -2.12, -1.98], ["Al", -2.19, 2.08, 2.47], ["Al", 2.16, 2.09, 2.52], ["Al", -2.17, -2.14, 2.48], ["Al", 2.17, -2.12, 2.52], ["Al", -0.02, 4.09, -0.27], ["Al", 0.04, -4.12, -0.27], ["Al", 4.32, 0.0, -0.25], ["Al", -4.33, -0.04, -0.31], ["Sb", -0.02, 2.05, 3.99], ["Sb", -0.01, -2.09, 4.0], ["Al", 2.12, 2.07, -3.51], ["Al", -2.13, 2.08, -3.51]]}}}, "notes": {"on all the methods": ["Charges from +2 to −2 were calculated, in a supercell of 48 atoms whose images lie 11.1 Å apart. There, at one mean-value k-point, away from Γ, VASP relaxed 50 defect structures with PBEsol, and then, with r²SCAN+rVV10, the best at each charge that the defect held. A relaxation stops, often at its first step in the second functional, once it is predicted to gain under 4 meV more in the first or 8 meV in the second (16 after its first step), and that gain is counted. One that runs out of steps may have up to 50 meV left. The size correction (after Kumagai and Oba) uses a static permittivity of 11.1 to 11.2 by axis. Of the structures in PBEsol, 20 began from random distortions, at charges of +1, 0 and −1, and eight of these came to no usable end. Where PBEsol left other forms near the best there, the lowest few were relaxed in r²SCAN+rVV10 too. Last, five in PBEsol began from the best structure of a nearby charge. That stage found no clearly lower state that is counted. Since the first supercell's size can decide between close structures, one more of them, at a charge of 0, was relaxed in r²SCAN+rVV10 in a larger one too. No clearly lower state came of that.", "An electron that might trap itself beside it wasn't sought.", "Only the nearest neighbours are listed, so longer bonds may be left out.", "Every value leaves out spin–orbit coupling, which in r²SCAN+rVV10 narrows the host's gap by 0.17 eV (17%).", "The host was relaxed with its symmetry kept. On a coarser k-mesh that both codes took, VASP's gap with the supercell's PAW files differs from our DFT code's in HSE06 by +0.025 eV (+1.9%), and in DD-RSH-CAM by +0.101 eV (+7.2%). The conduction-band bottom is set by our DFT code's gap, so depths below it from VASP's cells would change by as much against VASP's own.", "DD-RSH-CAM's share of exact exchange comes from the electronic permittivity in r²SCAN, and wasn't made self-consistent. Fitted to the screening in the random-phase approximation on r²SCAN's bands, its inverse range is 1.17 Å⁻¹.", "The search can still miss a lower structure. In 91 settled defects of a random sample, twelve further random starting structures at each charge that they held lowered the least energy at some Fermi level by over 0.1 eV in 11, in r²SCAN's first supercell. The median of those falls was 0.4 eV (17% of the gap), and the largest 1.9 eV. Counting unstable charges too, 27 of 424 states fell by over 0.1 eV. This record's values include no such further random structures.", "To scale any error here, 0.1 eV is 7.5% of this crystal's gap in HSE06. The tests and other runs of ours that the methods' notes cite mostly used earlier builds of the programs."], "on r²SCAN+rVV10": ["Aligned by the mean electrostatic potential, HSE06's valence-band top lies 0.25 eV below r²SCAN+rVV10's, and its conduction-band bottom 0.06 eV above r²SCAN+rVV10's, whose gap is 1.02 eV with the supercell's settings. Unless it is said below, a deep level stays put while those edges move, so its depth changes by that edge's shift.", "With r²SCAN+rVV10, VASP also relaxed the states that are stable or nearly so in a larger supercell, of 96 atoms whose images lie 14.5 Å apart, and corrected them likewise. That changed their energies by +0.05 eV at 0. In that cell they and the perfect crystal were last relaxed with four k-points in place of one, which by itself changed their energies by up to 0.05 eV. The results include those changes, while the structures are the first cell's. Any other charge takes the change of the nearest one that was repeated. Counting from the valence-band top, the first cell alone gave no level in the gap.", "The defect is neutral at every Fermi level, with no level in the gap. No positive state was found to be stable in the gap (though the crossing (+1/0) lies only 0.39 eV inside the valence band). No negative state was found to be stable in the gap (though the crossing (0/−1) lies only 0.48 eV inside the conduction band).", "At a charge of 0, it has 2 As at 2.73 Å and 2 Sb at 2.90 Å, where Al had 2 As at 2.50 Å and 2 Sb at 2.63 Å, and lies 0.3 Å off the site.", "These energies put the crystal 37 meV per atom above its competing phases of other formulas, so it is taken as level with them, which narrows the chemical potentials' range or fixes them.", "These numbers aren't settled, and are only for information. With the Fermi level at the valence-band top, the formation energy came out at 2.92 eV at a charge of +2.", "With the Fermi level at the valence-band top, the formation energy is 5.92 eV at a charge of −2. By these runs that charge is never stable, and in a larger cell the defect may not keep it.", "At a charge of +1 and −1, where it isn't stable, the last carriers may be the band's own, which only so small a cell holds near the defect.", "The chemical potentials rest on energies at 0 K in r²SCAN+rVV10, by our DFT code, of the elements, the host and any competing phases, each relaxed within its symmetry and searched for lower magnetic states in small cells. Those phases were picked from lists of known and predicted crystals by earlier calculations and learned potentials' estimates, so one may have been missed. Unmeasured cells that seem to be only the host with a little of the guest weren't counted.", "The formation energy depends only on the difference between the two chemical potentials, and other pairs may give the same."], "on HSE06": ["Our DFT code then relaxed the perfect cell and five of the defect's structures in HSE06, on the same lattice but without dispersion forces. The perfect cell's atoms moved by up to 0.01 Å, which gained 0.01 eV, and the defect's structures were given the same moves beforehand. The valence-band top and the gap of 1.34 eV are HSE06's by our DFT code for the crystal's own cell, whose atoms were relaxed likewise, but on a k-mesh and with its symmetry kept. That widened the gap by 0.01 eV.", "At each structure's end our DFT code searched for a lower electronic state, with the net spin free. The atoms were held in that search, so it can miss a state that is lower only once they have moved. For the states that count it found none more than 0.03 eV lower.", "With r²SCAN+rVV10, VASP also relaxed the states that are stable or nearly so in a larger supercell, of 96 atoms whose images lie 14.5 Å apart, and corrected them likewise. That changed their energies by +0.05 eV at 0. In that cell they and the perfect crystal were last relaxed with four k-points in place of one, which by itself changed their energies by up to 0.05 eV. HSE06 wasn't run in that cell, and its energies at those charges are given the same changes. Any other charge takes the change of the nearest one that was repeated.", "The defect is neutral at every Fermi level, with no level found in the gap. No positive state was found to be stable in the gap (though the crossing (+1/0) lies only 0.23 eV inside the valence band). No negative state was found to be stable in the gap (though the crossing (0/−1) lies only 0.43 eV inside the conduction band).", "Counting from the valence-band top, the study from r²SCAN+rVV10's energies, in HSE06's gap of 1.33 eV on r²SCAN's structure, has no level in the gap.", "At a charge of 0, it has 2 As at 2.75 Å and 2 Sb at 2.93 Å, where Al had 2 As at 2.50 Å and 2 Sb at 2.62 Å, and lies 0.3 Å off the site.", "At a charge of +2 it can rearrange, but the best such structure that was found misses being stable by 0.51 eV where it comes nearest: it has 2 As at 2.73 Å and 2 Sb at 3.00 to 3.12 Å, where Al had 2 As at 2.50 Å and 2 Sb at 2.62 Å, and lies 0.6 Å off the site, and one Sb atom has moved 0.9 Å away from the defect's site, and two Sb have formed a bond of 3.00 Å.", "The defect's own relaxation in HSE06 gained 0.02 eV at +2, 0.07 eV at +1, 0.01 eV at 0, 0.01 eV at −1 and 0.01 eV at −2."], "on DD-RSH-CAM": ["Our DFT code then relaxed the perfect cell and five of the defect's structures in DD-RSH-CAM, on the same lattice but without dispersion forces. The perfect cell's atoms moved by up to 0.01 Å, which gained 0.00 eV, and the defect's structures were given the same moves beforehand. The valence-band top and the gap of 1.42 eV are DD-RSH-CAM's by our DFT code for the crystal's own cell, whose atoms were relaxed likewise, but on a k-mesh and with its symmetry kept. That widened the gap by 0.01 eV. DD-RSH-CAM's share of exact exchange falls from 100% at short range to 11% at long range, which is the inverse of the crystal's electronic permittivity, and is half way between at 0.4 Å.", "At each structure's end our DFT code searched for a lower electronic state, with the net spin free. The atoms were held in that search, so it can miss a state that is lower only once they have moved. For the states that count it found none more than 0.03 eV lower.", "With r²SCAN+rVV10, VASP also relaxed the states that are stable or nearly so in a larger supercell, of 96 atoms whose images lie 14.5 Å apart, and corrected them likewise. That changed their energies by +0.05 eV at 0. In that cell they and the perfect crystal were last relaxed with four k-points in place of one, which by itself changed their energies by up to 0.05 eV. DD-RSH-CAM wasn't run in that cell, and its energies at those charges are given the same changes. Any other charge takes the change of the nearest one that was repeated.", "The defect is neutral at every Fermi level, with no level found in the gap. No positive state was found to be stable in the gap (though the crossing (+1/0) lies only 0.19 eV inside the valence band). No negative state was found to be stable in the gap (though the crossing (0/−1) lies only 0.33 eV inside the conduction band).", "Counting from the valence-band top, the study from r²SCAN+rVV10's energies, in HSE06's gap of 1.3 eV, has no level in the gap.", "At a charge of 0, it has 2 As at 2.75 Å and 2 Sb at 2.93 Å, where Al had 2 As at 2.50 Å and 2 Sb at 2.62 Å, and lies 0.3 Å off the site.", "At a charge of +2 it can rearrange, but the best such structure that was found misses being stable by 0.38 eV where it comes nearest: it has 2 As at 2.73 Å and 2 Sb at 3.00 to 3.11 Å, where Al had 2 As at 2.50 Å and 2 Sb at 2.62 Å, and lies 0.6 Å off the site, and one Sb atom has moved 0.9 Å away from the defect's site, and two Sb have formed a bond of 3.00 Å.", "The defect's own relaxation in DD-RSH-CAM gained 0.02 eV at +2, 0.02 eV at +1, 0.01 eV at 0, 0.01 eV at −1 and 0.01 eV at −2."]}, "run_times": ["HSE06 single point, with a search for lower states, in our DFT code (48 atoms): 80 s on 8 vCPUs (AMD EPYC).", "HSE06 relaxation, with a search for lower states, in our DFT code, 6 runs (48 atoms): 55 to 505 s each on 8 vCPUs (AMD EPYC, Intel Xeon).", "HSE06 band edges of the host in our DFT code (4 atoms): 5 s on 16 vCPUs (AMD EPYC).", "HSE06 relaxation of the host's own cell in our DFT code (4 atoms): 9 s on 8 vCPUs (AMD EPYC).", "HSE06 band edges of the host in our DFT code (4 atoms): 7 s on 8 vCPUs (AMD EPYC).", "DD-RSH-CAM single point, with a search for lower states, in our DFT code (48 atoms): 116 s on 8 vCPUs (AMD EPYC).", "DD-RSH-CAM relaxation, with a search for lower states, in our DFT code, 6 runs (48 atoms): 111 to 458 s each on 8 vCPUs (AMD EPYC, Intel Xeon).", "DD-RSH-CAM band edges of the host in our DFT code (4 atoms): 6 s on 16 vCPUs (AMD EPYC).", "DD-RSH-CAM relaxation of the host's own cell in our DFT code (4 atoms): 16 s on 8 vCPUs (Intel Xeon).", "DD-RSH-CAM band edges of the host in our DFT code (4 atoms): 11 s on 8 vCPUs (AMD EPYC).", "HSE06 single point of a reference in our DFT code, 2 runs (1 to 2 atoms): 11 to 20 s each on 8 vCPUs (AMD EPYC).", "r²SCAN+rVV10 single point, with a search for lower states, in our DFT code, 2 runs (48 atoms): 30 to 31 s each on 8 vCPUs (AMD EPYC).", "r²SCAN+rVV10 single point of a reference in our DFT code, 2 runs (1 to 2 atoms): 4 to 9 s each on 8 vCPUs (AMD EPYC)."]}